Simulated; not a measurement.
{"formula": "NiAl", "space_group": "Pm-3m", "property": "the elastic constants, and the bulk, shear and Young's moduli", "method": {"name": "small strains, starting from the crystal as relaxed in r²SCAN", "program": "VASP 6.6.1", "run_in": "r²SCAN", "as_run": ["VASP strained the relaxed crystal, in r²SCAN."], "in_general": "The cell is strained slightly along each independent direction, its atoms are relaxed, and the elastic constants are read from the stresses, in the ground state's own method and magnetic order. The moduli are Hill's means for a dense polycrystal at 0 K. They say how a perfect crystal gives at first, and nothing of when it yields or breaks. Our DFT code, VASP or ABINIT gives the forces and stresses, and our own scripts fit the constants to them. Outside our DFT code they also relax the atoms, and they correct VASP's stress for its cutoff."}, "notes": ["VASP strained the relaxed crystal, in r²SCAN."], "caution": "Some of these results are doubtful; see the notes after them.", "structure": {"cell": {"a": 2.86}, "sites": [["Ni", "1a", 0, 0, 0], ["Al", "1b", 0.5, 0.5, 0.5]], "relaxed_in": "r²SCAN", "starting_structure": "a measured one from the Crystallography Open Database"}, "values": {"bulk_modulus_in_GPa": 179, "shear_modulus_in_GPa": 85, "Young's_modulus_in_GPa": 220}, "notes_on_the_results": {"notes": ["Elastic constants in GPa (atoms relaxed under strains of about 2%): C₁₁ = 236, C₁₂ = 151, C₄₄ = 135.", "A polycrystal, by Hill's mean: bulk modulus 179 GPa, shear modulus 84.9 GPa, Young's modulus 220 GPa, Poisson's ratio 0.30. The crystal is so anisotropic that the mean is only a rough guide, since Reuss's and Voigt's bounds put the shear modulus between 72.0 and 97.7 GPa."]}, "run_times": {"this_calculation": ["The learned potential PET-OMat, finite-difference Hessian to precondition DFT's relaxation, 2 runs (2 atoms): 1 s each on 4 vCPUs (Intel Xeon).", "VASP, r²SCAN relaxation in a fixed cell for the elastic constants, 2 runs (2 atoms, 28×28×28 k-mesh, 1 step): 4.4 to 5.2 min each on 16 vCPUs (AMD EPYC).", "Together these used 2.6 vCPU-hours."]}}